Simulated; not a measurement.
{"formula": "CuMg30NiO32", "space_group": "P4/mmm", "property": "band gap", "method": {"name": "HSE06, without phonons or spin–orbit coupling", "program": "dft", "known_error": "In our tests on 44 magnetic insulators of 3d metals, HSE06 missed the measured gap, mostly an edge of absorption, by 0.7 eV on average, and was usually too wide."}, "notes": ["Whether the gap is direct is left open, since the calculated cell is nearly 32 copies of a smaller one, whose bands it folds together.", "Excitations within a partly filled d shell can absorb light far below this gap.", "The remaining notes are on the crystal's structure and ground state.", "r²SCAN binds monovalent Cu in oxides too weakly against divalent Cu and the metal, by about 0.1 eV for each Cu atom in our test against measurement. So it makes Cu₂O unstable against CuO and Cu, though the real one is stable.", "r²SCAN+U can choose the wrong magnetic order, or give one to a crystal that really has none."], "caution": "The crystal's structure or ground state is in some doubt; see the notes after the results.", "structure": {"cell": {"a": 8.426, "c": 8.375}, "sites": [["Cu", "1a", 0, 0, 0], ["Mg", "1b", 0, 0, 0.5], ["Mg", "1d", 0.5, 0.5, 0.5], ["Mg", "2e", 0, 0.5, 0.5], ["Mg", "2f", 0, 0.5, 0], ["Mg", "4j", 0.25, 0.25, 0], ["Mg", "4k", 0.2499, 0.2499, 0.5], ["Mg", "8s", 0.251, 0, 0.248], ["Mg", "8t", 0.2507, 0.5, 0.2492], ["Ni", "1c", 0.5, 0.5, 0], ["O", "2g", 0, 0, 0.2426], ["O", "2h", 0.5, 0.5, 0.2517], ["O", "4i", 0, 0.5, 0.2512], ["O", "4l", 0.2572, 0, 0], ["O", "4m", 0.2478, 0, 0.5], ["O", "4n", 0.2496, 0.5, 0], ["O", "4o", 0.2499, 0.5, 0.5], ["O", "8r", 0.2498, 0.2498, 0.2498]], "relaxed_in": "r²SCAN+U (U = 2.4 eV on Ni)", "starting_structure": "a calculated one from the Materials Project"}, "values": {"band_gap_eV": 3.24, "gap_type": null, "least_direct_gap_eV": null, "sizes_of_the_largest_moments_within_atomic_spheres_μB": {"Ni": 1.71, "Cu": 0.77}}, "ground_state": {"method": "r²SCAN+U", "program": "dft", "energy_above_hull_meV_per_atom": 10, "band_gap_eV": 0.76, "magnetic_order": "ferrimagnetic", "kind_of_order_is_decided_in_this_method": false}, "notes_on_the_results": {"notes": ["The remaining notes are on the crystal's structure and ground state.", "The magnetic order is undecided, since the lowest states are too close to rank with confidence."]}, "run_times": {"this_property": ["HSE06 single point with band energies (64 atoms, 8 k-points, bands at 3 k-points, spin-polarised): 63 s on 32 vCPUs (Intel Xeon)."]}}